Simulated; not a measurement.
{"film": "amorphous In–Ga–Zn oxide (In:Ga:Zn = 2:1:1)", "defect": "none", "method": "Plane-wave PAW DFT in VASP 6.6.1, with the potentials In_d, Ga_d_GW, Zn, O and H, at 450 eV, in a periodic amorphous cell of about 72 metal atoms, made self-consistent at the one k-point (¼, ¼, ¼). Each run begins with a rough one in PBEsol, which in a charged cell gives a BRMIX warning, as it starts from neutral atoms. Every run is a single point at a structure that r²SCAN relaxed in our DFT code, in a cell that a learned potential had quenched. r²SCAN and LAK are meta-GGAs, and HSE06 is a screened hybrid. A shift is a core electron's binding energy, as XPS sees it, less its element's mean in the perfect cell. An initial-state shift has no hole, and is that of the depth of r²SCAN's 1s level, for the metals too. A shift with the hole comes from the cost in total energy of taking an electron from one atom's O 1s, In 3d, Ga 2p or Zn 2p shell and out of the cell, while the valence electrons relax, without spin, and the atoms and the other core electrons are held. That cost less the 1s level's depth is set against its mean over eight O, or two atoms of that metal, drawn at random from the perfect cell, and the difference is added to the initial-state shift. So a cell's drawn atoms of one element have the same mean shift in every method, and the methods' agreement on the metals is partly by construction. The crystals were relaxed in r²SCAN in VASP, and then run likewise. In, Ga and Zn count as bonded to O within 2.65, 2.35 and 2.5 Å, and to H within 2.45, 2.2 and 2.25, and H to O within 1.3.", "film's_making": "The film is modelled by 8 cubic, periodic and stoichiometric cells of 171 atoms, with no surface and no hydrogen of their own. A learned potential cooled each from a melt, at 10 K/ps from 1,900 to 700 K, at no pressure. r²SCAN relaxed the cells to zero pressure, though a cube keeps a shear stress of about 1 GPa, and aged them: it put a vacancy (neutral, and +2) or a proton at each O, or a hydride beside each metal atom, relaxed, undid that and relaxed again, and kept any form that was over 0.04 eV lower with no O–O or metal–metal bond. A wider search can still find lower ones. A sputtered or ALD film isn't made so, and its structure may differ.", "known_errors": "An initial-state shift can have the wrong sign beside a defect: in our first 450 or so defects, r²SCAN's hole added 0.4 to 1.0 eV at a hydroxyl, and took 0.3 to 1.0 eV from a metal with trapped electrons, 0.2 ± 0.1 from a hydride's metal and 0.1 ± 0.2 from an O beside a vacancy. Beside a charged defect that was alone, with no free carriers, the shifts would be roughly 0.2 eV higher for each positive charge and lower for each negative one, which can be 100% of them, and that isn't added. The few drawn atoms leave the zero of the shifts with a hole unsure by about 0.04 eV, or 8% of a shift of 0.5 eV. In five defects' cells, a cutoff of 600 eV or four k-points moved r²SCAN's shifts by at most 0.01 eV, or 2% of their mean size. Between gases, such shifts were within about 5% of those of PySCF with all electrons, though each metal had only two or three gases. No larger cell was tried, and no second code has repeated a film.", "lab_check": "Against hydroxyls' measured O 1s shifts in eight crystalline hydroxides and oxyhydroxides, r²SCAN's were 14% (0.16 eV) off on average, mostly too small, which passes our bar of 25%. LAK's and HSE06's were 12% off. In amorphous InGaZnO₄, ZnGa₂O₄ and ZnAl₂O₄, seven separations of O 1s from a metal's line, less the same in that metal's own oxide, were 92% (0.23 eV) off in r²SCAN, which misses that bar, though the sources themselves scatter by 0.1 to 0.3 eV. The shifts of metal–metal bonds in GaSe and InSe had the right sign and were 33% too small, but are too few for a test. No shift at a vacancy or a hydride was checked.", "series": "XPS shifts: perfect cells of amorphous In–Ga–Zn oxide (In:Ga:Zn = 2:1:1)", "cell": {"name": "cell 7", "atoms": "In36 Ga18 Zn18 O99", "side_Å": 13.11, "film's_density_g/cm³": 6.1}, "atoms": [{"line": "In 3d of atom 14", "neighbours": "O at 2.02, 2.08, 2.12, 2.13 and 2.15 Å; nearest metal In at 3.12 Å", "initial-state_shift_in_r²SCAN_eV": -0.15, "shift_with_the_hole_eV": {"r²SCAN": -0.12, "LAK": -0.14, "HSE06": -0.11}}, {"line": "In 3d of atom 22", "neighbours": "O at 2.09, 2.10, 2.15, 2.16, 2.19 and 2.58 Å; nearest metal Zn at 3.03 Å", "initial-state_shift_in_r²SCAN_eV": -0.28, "shift_with_the_hole_eV": {"r²SCAN": -0.3, "LAK": -0.29, "HSE06": -0.32}}, {"line": "Ga 2p of atom 49", "neighbours": "O at 1.84, 1.86, 1.86 and 1.87 Å; nearest metal In at 2.94 Å", "initial-state_shift_in_r²SCAN_eV": -0.13, "shift_with_the_hole_eV": {"r²SCAN": -0.14, "LAK": -0.15, "HSE06": -0.13}}, {"line": "Ga 2p of atom 53", "neighbours": "O at 1.79, 1.85, 1.87 and 1.88 Å; nearest metal In at 2.99 Å", "initial-state_shift_in_r²SCAN_eV": -0.1, "shift_with_the_hole_eV": {"r²SCAN": -0.09, "LAK": -0.09, "HSE06": -0.1}}, {"line": "Zn 2p of atom 62", "neighbours": "O at 1.90, 1.91, 1.92 and 2.11 Å; nearest metal Zn at 2.89 Å", "initial-state_shift_in_r²SCAN_eV": -0.23, "shift_with_the_hole_eV": {"r²SCAN": -0.2, "LAK": -0.2, "HSE06": -0.2}}, {"line": "Zn 2p of atom 71", "neighbours": "O at 1.89, 1.96, 1.97 and 2.04 Å; nearest metal In at 3.05 Å", "initial-state_shift_in_r²SCAN_eV": -0.38, "shift_with_the_hole_eV": {"r²SCAN": -0.4, "LAK": -0.41, "HSE06": -0.4}}, {"line": "O 1s of atom 97", "neighbours_(and_how_many_O_each_metal_has)": "Ga at 1.83 Å (4 O), Zn at 2.00 Å (4 O), Zn at 2.04 Å (4 O), In at 2.22 Å (5 O)", "initial-state_shift_in_r²SCAN_eV": 0.07, "shift_with_the_hole_eV": {"r²SCAN": 0.23, "LAK": 0.19, "HSE06": 0.22}}, {"line": "O 1s of atom 102", "neighbours_(and_how_many_O_each_metal_has)": "In at 2.15 Å (5 O), In at 2.23 Å (5 O), In at 2.27 Å (6 O), In at 2.27 Å (6 O)", "initial-state_shift_in_r²SCAN_eV": 0.04, "shift_with_the_hole_eV": {"r²SCAN": -0.25, "LAK": -0.24, "HSE06": -0.23}}, {"line": "O 1s of atom 116", "neighbours_(and_how_many_O_each_metal_has)": "Zn at 1.91 Å (3 O), Zn at 1.97 Å (4 O), In at 2.15 Å (5 O), Zn at 2.19 Å (5 O)", "initial-state_shift_in_r²SCAN_eV": 0.26, "shift_with_the_hole_eV": {"r²SCAN": 0.19, "LAK": 0.18, "HSE06": 0.17}}, {"line": "O 1s of atom 119", "neighbours_(and_how_many_O_each_metal_has)": "Ga at 1.87 Å (4 O), Zn at 1.96 Å (4 O), In at 2.21 Å (6 O), In at 2.59 Å (6 O)", "initial-state_shift_in_r²SCAN_eV": 0.23, "shift_with_the_hole_eV": {"r²SCAN": 0.19, "LAK": 0.2, "HSE06": 0.17}}, {"line": "O 1s of atom 120", "neighbours_(and_how_many_O_each_metal_has)": "In at 2.04 Å (4 O), Zn at 2.07 Å (4 O), In at 2.10 Å (6 O), In at 2.11 Å (6 O)", "initial-state_shift_in_r²SCAN_eV": 0.27, "shift_with_the_hole_eV": {"r²SCAN": 0.24, "LAK": 0.21, "HSE06": 0.27}}, {"line": "O 1s of atom 130", "neighbours_(and_how_many_O_each_metal_has)": "Ga at 1.83 Å (4 O), In at 2.13 Å (5 O), In at 2.16 Å (5 O)", "initial-state_shift_in_r²SCAN_eV": -0.2, "shift_with_the_hole_eV": {"r²SCAN": -0.11, "LAK": -0.09, "HSE06": -0.1}}, {"line": "O 1s of atom 152", "neighbours_(and_how_many_O_each_metal_has)": "Ga at 1.87 Å (4 O), Ga at 1.92 Å (4 O), In at 2.15 Å (6 O)", "initial-state_shift_in_r²SCAN_eV": 0.22, "shift_with_the_hole_eV": {"r²SCAN": 0.35, "LAK": 0.4, "HSE06": 0.37}}, {"line": "O 1s of atom 170", "neighbours_(and_how_many_O_each_metal_has)": "Ga at 1.86 Å (4 O), Zn at 2.04 Å (5 O), In at 2.18 Å (6 O), In at 2.46 Å (6 O)", "initial-state_shift_in_r²SCAN_eV": -0.37, "shift_with_the_hole_eV": {"r²SCAN": -0.34, "LAK": -0.34, "HSE06": -0.36}}], "initial-state_shifts_of_all_its_atoms_in_r²SCAN_eV": {"In": {"atoms": 36, "standard_deviation": 0.28, "least": -0.48, "most": 0.5, "mean_by_neighbours,_where_three_or_more_have_them": {"the 3 with 4 O": 0.24, "the 17 with 5 O": 0.06, "the 16 with 6 O": -0.11}}, "Ga": {"atoms": 18, "standard_deviation": 0.24, "least": -0.46, "most": 0.56, "mean_by_neighbours,_where_three_or_more_have_them": {"the 15 with 4 O": 0.03, "the 3 with 5 O": -0.14}}, "Zn": {"atoms": 18, "standard_deviation": 0.28, "least": -0.41, "most": 0.7, "mean_by_neighbours,_where_three_or_more_have_them": {"the 14 with 4 O": -0.05, "the 3 with 5 O": 0.0}}, "O": {"atoms": 99, "standard_deviation": 0.32, "least": -0.68, "most": 0.89, "mean_by_neighbours,_where_three_or_more_have_them": {"the 3 with Ga2Zn": 0.08, "the 3 with GaZn2": -0.18, "the 18 with In2Ga": -0.07, "the 8 with In2GaZn": 0.25, "the 6 with In2Zn": -0.31, "the 8 with In3": -0.25, "the 4 with In3Ga": 0.1, "the 11 with In3Zn": -0.04, "the 7 with In4": 0.24, "the 3 with InGa2": 0.07, "the 3 with InGa2Zn": 0.47, "the 10 with InGaZn": -0.11, "the 4 with InGaZn2": -0.03}}}, "mean_binding_energy_of_O_1s_less_a_metal_line's,_less_the_same_in_its_crystalline_oxide_eV": {"In 3d, against In₂O₃": {"r²SCAN": -0.01, "LAK": 0.0, "HSE06": -0.05}, "Ga 2p, against β-Ga₂O₃": {"r²SCAN": -0.38, "LAK": -0.36, "HSE06": -0.38}, "Zn 2p, against ZnO": {"r²SCAN": -0.42, "LAK": -0.36, "HSE06": -0.37}}, "mean_seconds_for_one_hole_on_16_vCPUs,_with_the_last_two_starting_from_r²SCAN's_orbitals": {"the start in PBEsol": 309, "r²SCAN": 458, "LAK": 554, "HSE06": 2960}, "run_times": ["r²SCAN ground state, with core levels and field gradients, in VASP (171 atoms): 644 s on 16 vCPUs (Intel Xeon).", "single points with a core hole in r²SCAN, then LAK, then HSE06, in VASP, 14 runs (171 atoms): 2,967 to 5,835 s each on 16 vCPUs (AMD EPYC, Intel Xeon).", "LAK ground state, with core levels and field gradients, in VASP (171 atoms): 830 s on 16 vCPUs (AMD EPYC).", "HSE06 ground state, with core levels and field gradients, in VASP (171 atoms): 3,301 s on 16 vCPUs (AMD EPYC)."]}